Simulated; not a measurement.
{"formula": "Sc5Mg2Ir2In", "space_group": "P4/mbm", "property": "orbital make-up of the electronic states", "method": {"name": "r²SCAN, with Löwdin's projections of the states", "program": "our DFT code", "known_error": "In our tests on 61 crystals, our DFT code and VASP agreed within 0.05 eV on a centre and 1 point on a share nine times in ten, but another choice of orbitals often changes a share by 10 to 60% of itself, and typically moves a centre by 0.1 eV, or by 0.3 for an early metal's d and 0.7 for a metal's p."}, "notes": ["Our DFT code projects the states on free atoms' orbitals, made orthogonal by Löwdin's method, and our own script averages over energy, so counts and shares are approximate.", "A shell's centre is the mean energy of the middle 80% of its filled states, over all its element's atoms, and its marks are the means around their 10% and 90% points. Its count includes its share of the bonds, so a formally empty shell has one too.", "Energies are from the Fermi level, and states are counted down to −12 eV, or −17 for Sc 3d, In 5s and In 5p. A shell may have gaps between its marks, so its centre is a mean and needn't be a level. Weight in a distant band can pull a mark far out, and the centre too.", "Densities of states are of both spins, and are converged to about 5%, except beside narrow peaks and in dips. Those at the Fermi level are averaged over about 0.1 eV, so beside a steep edge they take in its tail.", "The rest of the states lies in shells that aren't named, such as most elements' outer s, or in no orbital, as between the atoms. Most metals' empty p shells aren't projected on, so their neighbours' counts and shares take in part of that weight.", "The d shell of Sc is wide enough to take in part of the neighbours' states, so its weight in the filled states and at the Fermi level can be too high.", "These states are calculated without spin–orbit coupling, which would split In 5p and Ir 5d."], "values": {"filled_shells": {"Sc 3d": {"electrons_per_atom": 1.9, "centre_eV": -1.85, "lower_mark_eV": -3.9, "upper_mark_eV": -0.2}, "Ir 5d": {"electrons_per_atom": 8.2, "centre_eV": -2.89, "lower_mark_eV": -3.7, "upper_mark_eV": -1.7}, "In 5s": {"electrons_per_atom": 1.3, "centre_eV": -5.74, "lower_mark_eV": -7.3, "upper_mark_eV": -2.8}, "In 5p": {"electrons_per_atom": 2.8, "centre_eV": -1.95, "lower_mark_eV": -4.7, "upper_mark_eV": -0.5}}, "states_at_the_fermi_level_per_eV_per_atom": 0.77, "mean_states_per_eV_per_atom_in_ranges_from_the_fermi_level": {"−1.5 to 0 eV": 0.62, "−0.3 to 0 eV": 0.94, "0 to 0.3 eV": 0.6, "0 to 1.5 eV": 0.69}, "shares_at_the_fermi_level_percent": {"Sc 3d": 62, "In 5p": 7, "Ir 5d": 5, "the rest": 26}, "states_at_the_fermi_level_per_eV_per_atom_of_its_element": {"Sc 3d": 0.96, "Ir 5d": 0.18, "In 5s": 0.018, "In 5p": 0.54}}, "structure": {"cell": {"a": 11.346, "c": 3.447}, "sites": [["Sc", "2c", 0, 0.5, 0.5], ["Sc", "8j", 0.0725, 0.21, 0.5], ["Mg", "4g", 0.1763, 0.6763, 0], ["Ir", "4g", 0.3719, 0.8719, 0], ["In", "2a", 0, 0, 0]], "relaxed_in": "r²SCAN", "starting_structure": "a calculated one from the Alexandria database"}, "ground_state": {"method": "r²SCAN", "program": "our DFT code", "energy_above_hull_meV_per_atom": 90, "magnetic_order": "none"}, "notes_on_the_results": {"notes": ["Within 1.5 eV of the Fermi level the density of states, per eV and atom and averaged over about 0.1 eV, is highest (1.00) at −0.15 eV. It stays above half of that from −0.68 to +0.78 eV. Within 1.5 eV of the Fermi level it is lowest (0.31) at −0.90 eV."]}, "run_times": {"this_property": ["Our DFT code, r²SCAN single point with density of states (20 atoms, 90 k-points, 684-point k-mesh for the density of states): 26 s on 16 vCPUs (AMD EPYC)."]}}